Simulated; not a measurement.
{"formula": "Co3Ir2", "space_group": "C2/m", "property": "magnetic ground state among collinear orders", "method": {"name": "r²SCAN", "program": "dft", "known_error": "On metals of V to Ni other than oxides and halides in our tests, it told rightly whether a magnet has a net moment or is an antiferromagnet in 82 of 96, made strong magnets' net moments 14% too large on average, and gave moments to 13 of 22 that have no magnetic order. Its competing phases and elements may have used one too. Put on one zero, their energies agreed within 0.13 meV per atom in nine of ten, but about one magnetic run in fifty ended in another state."}, "notes": ["The moments are spins alone, and a site's is that within a sphere whose radius is about 0.4 of its atom's shortest bond.", "A label such as Co1 counts that element's sites, in the structure's order.", "The values with spin–orbit coupling rest on a further run, with no atom moved and the spins started along c. All the others leave it out.", "Moments that are too large can reverse the polarisation's sign, as they do in iron.", "r²SCAN puts the magnetic metals Cr, Fe and Co too low in energy beside many of their compounds, so one that has been made can seem unstable, most of all where that element is among its competing phases.", "In our tests r²SCAN made most magnetic metals' net moments too large, a few by over half. A weak moment can be several times too large, and even a large one may not be real."], "caution": "Some of these results are doubtful; see the notes after them.", "values": {"magnetic_order": "ferromagnetic", "kind_of_order_is_decided_in_this_method": true, "net_moment_μB_per_formula_unit": 7.04, "magnetisation_T": 1.31, "site_moments_μB": {"Co1": 2.09, "Co2": 2.05, "Ir": 0.59}, "spin_polarisation_at_fermi_level_percent": -49, "with_spin_orbit": {"sizes_of_spin_moments_μB": {"Co": 2.04, "Ir": 0.55}, "net_spin_moment_μB_per_formula_unit": 6.92}, "without_it_on_the_same_k_points": {"sizes_of_spin_moments_μB": {"Co": 2.06, "Ir": 0.58}, "net_spin_moment_μB_per_formula_unit": 7.04}, "list_of_orders": [{"order": "parallel spins", "energy_meV_per_magnetic_atom": 0}, {"order": "spins opposed in none of the Co2–Co2 pairs at 2.55 Å, all at 2.66 Å and none at 3.70 Å", "energy_meV_per_magnetic_atom": 42}, {"order": "spins opposed in half of the Co2–Co2 pairs at 2.55 Å, none at 2.66 Å and all at 3.70 Å", "energy_meV_per_magnetic_atom": 77}, {"order": "spins opposed in half of the Co2–Co2 pairs at 2.55 Å, none at 2.66 Å and none at 3.70 Å", "energy_meV_per_magnetic_atom": 92}, {"order": "spins opposed in all of the Co2–Co2 pairs at 2.55 Å, all at 2.66 Å and none at 3.70 Å", "energy_meV_per_magnetic_atom": 96}]}, "structure": {"cell": {"a": 8.218, "b": 3.664, "c": 5.811, "beta": 134.43}, "sites": [["Co", "2a", 0, 0, 0], ["Co", "4i", 0.2032, 0, 0.5991], ["Ir", "4i", 0.4037, 0, 0.2041]], "relaxed_in": "r²SCAN", "starting_structure": "a calculated one from the Alexandria database"}, "ground_state": {"method": "r²SCAN", "program": "dft", "energy_above_hull_meV_per_atom": 68}, "notes_on_the_results": {"notes": ["By their coarse meshes of k-points, the list's energies can be several meV off.", "The polarisation is averaged over about 0.1 eV, and is negative since it favours the minority spin.", "This is the lowest state found from 16 collinear starts. The list's distances and energies, per Co, are from rougher runs with fewer k-points, on the structure relaxed from parallel spins. With the two compared states relaxed and with the full k-points, the best other state lies 27 meV per Co higher. The list leaves out further states, from +92 up."]}}